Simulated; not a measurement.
{"formula": "Ba3Al4O9", "space_group": "P-1", "property": "point defect", "of": {"defect": "interstitial H"}, "method": {"name": "r²SCAN supercell at one k-point, searched from several starting structures in PBEsol, relaxed in VASP, given its energies by single points in our DFT code, corrected for its size, and set against HSE06's band edges", "program": "VASP 6.6.1 for the supercells' structures, with our DFT code for their energies, our DFT code for the band edges and the permittivity, and pydefect 0.10.1 for the correction", "known_error": "Hydrogen's levels were 0.07 eV from measured ones on average in eight semiconductors, though in wide gaps it came out deep where a shallow state is also seen; formation energies were 0.5 eV off for Schottky and Frenkel pairs, nearly all in halides, and a like calculation of neutral oxygen vacancies was 0.8 eV off. All those tests but the oxygen vacancies' had VASP's energies for the supercells, and not our DFT code's. The cells weren't relaxed again in our DFT code, which would usually change the energies only slightly."}, "notes": ["Charges from +1 to −1 were calculated, in a supercell of 96 atoms whose images lie 12.1 Å apart. There, at one mean-value k-point, away from Γ, VASP relaxed eleven defect structures with PBEsol, and then, with r²SCAN, the best at each charge that the defect held. A relaxation stops, often at its first step in the second functional, once it is predicted to gain under 4 meV more in the first or 8 meV in the second, and that gain is counted. One that runs out of steps may have up to 50 meV left. The size correction (after Kumagai and Oba) uses a static permittivity of 8.7 to 10.1 by axis.", "Only its likeliest places were calculated, so a lower one may have been missed. Only the nearest neighbours are listed, so longer bonds may be left out. HSE06 often makes so wide a gap too narrow, by a few tenths of an eV or, in the widest, by over 2 eV, so levels may lie further from one edge or both than is given, and one just inside the true gap may be missed. The edges' error also passes into the formation energies of charged states, and of those with a shallow or localised carrier.", "The remaining notes are on the crystal's structure and ground state.", "The gap in r²SCAN is typically 20 to 30% too narrow, by our tests."], "values": {"host_band_gap_eV": 5.42, "stable_charges": [1, -1], "transition_levels": [{"charges": "+1/-1", "above_valence_band_eV": 3.59, "below_conduction_band_eV": 1.83}], "formation_energy_with_fermi_level_at_valence_band_top_eV": {"+1": -2.01, "-1": 5.16}, "formation_energy_with_fermi_level_in_mid_gap_eV": 0.7, "growth_for_these_energies": {"favours_the_defect": "most", "chemical_potentials_from_elements_at_0_K_eV": {"H": -0.71}, "in_equilibrium_with": ["H₂ gas at 1000 K and 1 bar"]}}, "structure": {"cell": {"a": 6.934, "b": 8.154, "c": 9.764, "alpha": 85.05, "beta": 73.61, "gamma": 73.7}, "sites": [["Ba", "2i", 0.0485, 0.0545, 0.1945], ["Ba", "2i", 0.1764, 0.5607, 0.1523], ["Ba", "2i", 0.3032, 0.2176, 0.4627], ["Al", "2i", 0.2607, 0.7221, 0.433], ["Al", "2i", 0.3338, 0.5581, 0.7323], ["Al", "2i", 0.414, 0.1848, 0.8057], ["Al", "2i", 0.4339, 0.8225, 0.9112], ["O", "2i", 0.0386, 0.7902, 0.371], ["O", "2i", 0.2044, 0.6995, 0.6196], ["O", "2i", 0.2317, 0.382, 0.7913], ["O", "2i", 0.2809, 0.0292, 0.8796], ["O", "2i", 0.2953, 0.6813, 0.8825], ["O", "2i", 0.3101, 0.2308, 0.1939], ["O", "2i", 0.3985, 0.5183, 0.3546], ["O", "2i", 0.4162, 0.7982, 0.0947], ["O", "2i", 0.4236, 0.8656, 0.3731]], "relaxed_in": "r²SCAN", "starting_structure": "a guess, made by putting other elements into another crystal's structure, and relaxing or resizing it with learned potentials"}, "ground_state": {"method": "r²SCAN", "program": "our DFT code", "energy_above_hull_meV_per_atom": 0, "magnetic_order": "none"}, "notes_on_the_results": {"notes": ["Aligned by the mean electrostatic potential, HSE06's valence-band top lies 0.78 eV below r²SCAN's, and its conduction-band bottom 0.24 eV above r²SCAN's, whose gap is 4.40 eV with the supercell's settings. Unless it is said below, a deep level stays put while those edges move, so its depth changes by that edge's shift.", "The formation energies and levels are from single points in our DFT code with r²SCAN, at the same k-point, on the structures that VASP relaxed: the perfect cell's and the defect's at charges of +1, 0 and −1, and also as the trapped electron distorts it. The elements' energies are our DFT code's too, as the chemical potentials are. The structures, the spins, the orbitals that decide which states count and the relaxation that follows a capture are VASP's. So are r²SCAN's own gap and band edges above.", "The level (+1/−1) takes more than one electron at once (negative U), and there the charge 0 lies 0.40 eV higher with its electron self-trapped (and its self-interaction taken out).", "At a charge of +1, it has 1 O at 0.98 Å. At a charge of −1, it has 3 Ba at 2.47 to 2.93 Å, 4 O at 2.83 to 2.91 Å and 2 Al at 2.88 to 3.00 Å.", "The following capture's numbers are only for information, and aren't settled, since one of its two states is never stable. At a charge of 0 the defect can capture a hole from the valence-band top, which frees 3.98 eV. The atoms then move, by 6.9 amu^½ Å in mass-weighted distance, and give 3.28 eV to phonons, so the emission peaks at 0.71 eV. Of that relaxation, 0.40 eV is the correction for the cell's size, mostly for the ions' polarisation beyond it. The motion and its forces are only those within the cell. By the forces that set off that motion, the phonons' mean energy is 131 meV, and so the Huang–Rhys factor is 25. That makes the band 1.54 eV wide at half its height in the cold, and 1.55 eV at 300 K. The two states' parabolas cross 0.04 eV up, which is the classical barrier to capture without light. Any error in HSE06's gap passes into these energies. This capture is at the level (+1/0), 3.98 eV above the valence-band top and 1.44 eV below the conduction-band bottom. That isn't among the levels above, since the state at a charge of 0 misses being stable by 0.40 eV where it comes nearest. In that state the electron traps itself. 46% of its orbital is on one O, with 30% on one H nearby. The O's bond to H, of 0.98 Å, lengthens by 0.47 Å, its bond to Al, of 1.82 Å, shortens by 0.05 Å, and its 3 bonds to Ba, of 2.68 to 3.08 Å, shorten by between 0.05 and 0.24 Å. The O moves 0.21 Å relative to those neighbours.", "With the Fermi level at the valence-band top, the formation energy is 1.97 eV at a charge of 0. By these runs that charge is never stable.", "H₂ is taken as no richer than at 1000 K and 1 bar, and all else is at 0 K. Steam and hydrogen's other gaseous compounds are counted only as solids at 0 K, so in a crystal that hydrogen reduces easily the true formation energy is higher. With the Fermi level less than 2.01 eV above the valence-band top, or less than 0.25 eV below the conduction-band bottom, its energy is below zero, so it would form until it had pushed the Fermi level back."]}, "run_times": {"this_property": ["Our DFT code, r²SCAN single point (32 atoms, 24 k-points): 9 s on 16 vCPUs (AMD EPYC).", "Our DFT code, r²SCAN single point, 5 runs (1 k-point): from 32 s (96 atoms) to 85 s (97 atoms, spin-polarised) on 4 vCPUs (Intel Xeon), summing to 4.1 min.", "Our DFT code, HSE06 single point with band energies (32 atoms, 12 k-points, bands at 1 k-point): 2.8 min on 16 vCPUs (AMD EPYC).", "Our DFT code, r²SCAN single point with band energies (32 atoms, 48 k-points, bands at 4 k-points): 15 s on 16 vCPUs (AMD EPYC).", "Our DFT code, r²SCAN single point with band energies (32 atoms, 48 k-points, bands at 13 k-points): 2.8 min on 4 vCPUs (Intel Xeon).", "Our DFT code, r²SCAN DFPT Γ-point phonons, permittivity and Born charges with their ground state (32 atoms, 24 k-points, further k-points of its own for the field's response): 89 s on 16 vCPUs (AMD EPYC).", "pydefect, finite-size charge corrections, 17 runs: 2 to 3 s each on 4 vCPUs, summing to 43 s.", "Its runs, timed or not, include those on the perfect crystal, and any on an element, but not those behind its hull of competing phases."]}}